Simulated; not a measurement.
{"material": "amorphous SiO₂/largely crystalline HfO₂ with an oxide layer of 75% Eu and 25% La", "family": "dipole layers between amorphous silica and largely crystalline hafnia", "design": {"dopant": "Eu", "codopant": "La", "share": 25}, "added_cations_1e14_per_cm2": {"Eu": 5.44, "La": 1.81}, "method": "Learned potentials made this structure. NEP89 quenched the two films, and PET-MAD relaxed them, and then, with every mass set to 25 u, melted the middle of the stack at 5000 K, held it at 3200 K for 4.5 ps, cooled it to 1400 K in 9 ps and then to 100 K, and relaxed it. r²SCAN in VASP at 420 eV (PAW, Γ point, dipole correction) then relaxed it for up to 12 steps, towards 0.12 eV/Å. Atoms tagged 0 stayed where the potentials put them, and those tagged 2 moved as one body. A threshold shift is the vacuum step of a blank, which is the same stack with a layer of HfO₂, less this stack's. The learned potential is poor for open 4f shells, so it melted Y in place of Eu, and only the DFT relaxation tells the two apart. There Eu is trivalent, with its 4f electrons held in the core, so their levels are left out of the gap. Our DFT code has no PAW file of Eu, Gd or Yb with 4f in the core, so VASP calculated these cells. The undoped ones are our DFT code's.", "check_against_measurements": "This method missed its check: for six elements, differences between mean shifts were 0.32 V off, where 0.25 was allowed and predicting no change gives 0.44. That supports a large change's direction, and not its size. The other quantities are unchecked. No measured shift was compared for Eu.", "limits": "There is no silicon channel, gate metal or fixed charge, and the layer was put at the interface by hand. The potentials have no explicit long-range electrostatics. PET-MAD's energies favour large dipoles more than r²SCAN's do, so it probably exaggerates differences between layers. The slab's free faces can set its gap. The melt's height is fixed by an assumed volume for each oxide, which the added thickness mostly repeats.", "note": "This is one small glass. Its step scatters from glass to glass by 0.6 to 1.2 V, depending on the layer, so only the mean of many is a prediction. A state's shares are of its weight inside VASP's PAW spheres, and another division would give other shares.", "zero_of_the_shifts": "The blank only adds HfO₂ to HfO₂, which should shift nothing, yet its vacuum step lies 0.26 ± 0.05 V from that of the stack with no layer, for an unknown cause. So the zero of these shifts is unsure by about that much, and those from the blank were mostly more negative than the measured ones.", "threshold_shift_of_all_cells_V": {"mean": -0.453, "standard_error": 0.068, "cells": 128, "mean_from_the_stack_with_no_layer": -0.188}, "r2SCAN": {"vacuum_step_hafnia_less_silica_eV": -1.702, "slab_gap_eV": 3.548, "highest_filled_state_shares": {"O": 0.91, "Si": 0.0, "Hf": 0.0, "La": 0.03, "Eu": 0.06}, "lowest_empty_state_shares": {"O": 0.14, "Si": 0.0, "Hf": 0.86, "La": 0.0, "Eu": 0.0}, "threshold_shift_V": 0.287, "largest_force_left_eV_per_angstrom": 0.359, "dopants": {"Eu": {"effective_coordination_number": 4.96, "oxygen_bond_angstrom": 2.294, "share_of_its_oxygens_on_Si": 0.43, "share_of_its_oxygens_on_Hf": 0.57}, "La": {"effective_coordination_number": 3.45, "oxygen_bond_angstrom": 2.295, "share_of_its_oxygens_on_Si": 0.43, "share_of_its_oxygens_on_Hf": 0.43}}, "Si_O_Si_bridges": 42, "oxygens_on_one_Si": 12, "O_O_bonds": 0}, "structure_from_the_learned_potentials": {"cell_angstrom": [10.5, 10.5, 29.0], "elements": "O O O O O Si Si O Si Si Si O Si Si O O O Si O Si Si O O Si Si Si O O O O O Si O O O O O O O O Si O O O Si O O O O O O O O Si O O O Si Si O Si Si Si O Si O Si O O O O O Hf O O O Hf O Hf O O O O O O O Hf O O O Hf Hf O O O O Hf O O O O O O Hf Hf O Hf O Hf O O Hf O O Hf Hf O O Hf O Hf O Hf O Hf O Hf O O Hf O Hf O O Hf O O O O O O O Hf Hf O La O Eu O O O O La O Eu Eu O O Eu Eu O Eu O O", "tags": "10101100000011110010110100110001001100111010000101011100101101001011011021122222121211221221222121211111111222211122211221121112221212122121121111111111111111111111", "positions_angstrom": [[0.66, 8.561, 11.411], [6.463, 9.793, 5.051], [9.271, 4.798, 9.965], [7.145, 3.904, 5.432], [1.326, 4.695, 14.598], [9.358, 0.827, 8.803], [5.062, 9.721, 5.89], [4.737, 3.018, 5.975], [2.286, 0.317, 5.969], [1.471, 7.931, 7.238], [6.609, 5.971, 8.324], [3.157, 4.156, 7.705], [1.615, 3.484, 13.54], [3.498, 4.83, 11.299], [1.201, 8.122, 8.833], [3.903, 8.897, 11.795], [5.326, 6.929, 7.95], [5.747, 4.28, 6.167], [4.128, 6.213, 11.887], [3.699, 2.698, 7.165], [0.924, 9.238, 9.963], [4.538, 3.711, 10.65], [3.79, 0.089, 5.333], [4.295, 7.624, 12.746], [8.681, 3.822, 6.0], [6.807, 9.943, 8.319], [10.115, 10.151, 9.619], [2.401, 2.368, 14.441], [4.597, 8.189, 5.78], [6.177, 4.528, 7.718], [0.676, 4.201, 8.344], [4.011, 2.306, 9.926], [8.748, 3.639, 7.62], [8.982, 10.395, 5.112], [2.679, 4.062, 12.45], [6.889, 5.8, 9.943], [1.889, 9.407, 6.681], [8.011, 6.479, 7.604], [9.756, 2.221, 9.562], [7.732, 0.726, 8.827], [2.143, 4.114, 8.977], [4.516, 2.015, 8.384], [5.907, 7.752, 13.023], [9.978, 0.842, 7.328], [9.97, 1.032, 5.713], [5.452, 10.163, 7.429], [8.366, 7.775, 5.289], [2.404, 2.67, 9.722], [2.732, 6.909, 6.986], [2.242, 10.143, 10.15], [0.962, 0.732, 5.105], [7.989, 1.783, 14.217], [2.566, 10.305, 15.268], [10.042, 8.752, 12.575], [9.45, 2.54, 5.353], [2.49, 1.681, 6.843], [2.471, 0.466, 12.67], [7.912, 9.303, 5.63], [3.258, 10.354, 11.405], [6.555, 9.004, 9.585], [9.066, 6.73, 6.344], [7.946, 4.799, 10.936], [4.341, 6.862, 6.64], [4.889, 5.607, 5.736], [3.08, 0.835, 14.181], [9.337, 5.275, 5.662], [9.733, 3.712, 8.885], [4.291, 0.988, 10.82], [0.046, 7.358, 6.674], [2.494, 5.26, 10.07], [7.64, 3.33, 11.408], [7.828, 9.237, 7.264], [9.559, 9.418, 22.409], [1.407, 3.84, 17.894], [3.919, 4.188, 18.267], [0.172, 0.668, 22.129], [6.891, 7.668, 23.5], [5.739, 2.418, 23.939], [4.3, 2.416, 22.419], [2.931, 9.41, 23.881], [9.332, 9.49, 20.241], [0.487, 5.918, 23.945], [4.074, 0.662, 18.386], [5.74, 5.921, 23.939], [4.876, 5.98, 16.382], [9.337, 2.374, 20.281], [6.892, 4.169, 23.505], [2.93, 5.913, 23.893], [4.028, 9.426, 20.3], [0.173, 4.166, 22.132], [9.557, 2.418, 22.412], [2.657, 7.578, 19.907], [2.894, 0.666, 21.934], [5.42, 4.166, 22.123], [2.931, 2.408, 23.898], [4.064, 5.927, 20.247], [9.558, 5.918, 22.408], [3.803, 7.812, 18.294], [0.488, 2.415, 23.949], [9.307, 3.955, 18.2], [3.983, 2.447, 20.245], [5.112, 9.138, 16.494], [10.194, 9.759, 13.829], [5.298, 2.41, 18.494], [0.015, 9.629, 18.415], [6.49, 7.463, 18.535], [9.657, 8.31, 15.311], [5.421, 7.664, 22.113], [4.302, 5.914, 22.418], [2.897, 7.654, 21.933], [8.178, 2.422, 23.877], [8.104, 7.798, 19.77], [6.543, 0.607, 18.122], [5.39, 2.655, 16.59], [1.64, 7.663, 23.518], [1.638, 4.163, 23.525], [8.147, 4.168, 21.92], [0.563, 8.914, 16.611], [5.116, 5.971, 18.355], [8.147, 0.672, 21.92], [6.888, 0.669, 23.502], [8.899, 5.925, 20.215], [2.69, 0.679, 19.803], [8.179, 9.419, 23.869], [2.584, 4.167, 19.776], [1.316, 0.763, 18.256], [7.885, 0.672, 19.749], [2.895, 4.156, 21.941], [0.489, 9.416, 23.946], [4.304, 9.414, 22.411], [1.476, 5.959, 19.667], [1.64, 0.664, 23.52], [9.274, 0.749, 18.22], [0.175, 7.669, 22.124], [8.078, 4.063, 19.781], [5.74, 9.418, 23.932], [8.179, 5.922, 23.872], [1.521, 9.223, 19.7], [8.15, 7.666, 21.917], [6.82, 2.384, 19.92], [9.448, 7.812, 18.289], [5.418, 0.668, 22.117], [0.126, 2.394, 18.63], [5.305, 9.435, 18.562], [10.08, 7.353, 13.45], [8.907, 1.549, 12.427], [1.926, 6.37, 16.743], [2.942, 4.588, 16.232], [0.133, 3.217, 12.935], [3.716, 7.583, 14.246], [1.478, 2.47, 20.13], [4.673, 0.907, 14.081], [6.382, 0.874, 15.543], [6.807, 9.451, 20.006], [9.746, 5.265, 13.848], [2.849, 8.402, 16.14], [8.205, 5.857, 12.139], [9.448, 6.288, 15.744], [6.001, 7.609, 15.314], [0.053, 5.835, 17.742], [6.477, 4.598, 18.755], [7.149, 7.808, 11.237], [8.647, 9.144, 11.869], [7.81, 8.834, 15.478]]}, "structure_after_r2SCAN": {"cell_angstrom": [10.5, 10.5, 29.0], "elements": "O O O O O Si Si O Si Si Si O Si Si O O O Si O Si Si O O Si Si Si O O O O O Si O O O O O O O O Si O O O Si O O O O O O O O Si O O O Si Si O Si Si Si O Si O Si O O O O O Hf O O O Hf O Hf O O O O O O O Hf O O O Hf Hf O O O O Hf O O O O O O Hf Hf O Hf O Hf O O Hf O O Hf Hf O O Hf O Hf O Hf O Hf O Hf O O Hf O Hf O O Hf O O O O O O O Hf Hf O La O Eu O O O O La O Eu Eu O O Eu Eu O Eu O O", "tags": "10101100000011110010110100110001001100111010000101011100101101001011011021122222121211221221222121211111111222211122211221121112221212122121121111111111111111111111", "positions_angstrom": [[0.63, 8.653, 11.424], [6.463, 9.793, 5.051], [9.247, 4.809, 9.962], [7.145, 3.904, 5.432], [1.119, 4.796, 14.523], [9.357, 0.843, 8.804], [5.062, 9.721, 5.89], [4.737, 3.018, 5.975], [2.286, 0.317, 5.969], [1.471, 7.931, 7.238], [6.609, 5.971, 8.324], [3.157, 4.156, 7.705], [1.424, 3.604, 13.442], [3.442, 4.897, 11.29], [1.183, 8.118, 8.834], [3.98, 8.962, 11.79], [5.326, 6.929, 7.95], [5.747, 4.28, 6.167], [4.083, 6.277, 11.893], [3.699, 2.698, 7.165], [0.93, 9.258, 9.945], [4.497, 3.767, 10.678], [3.79, 0.089, 5.333], [4.216, 7.674, 12.79], [8.681, 3.822, 6.0], [6.807, 9.943, 8.319], [10.131, 10.17, 9.596], [2.173, 2.446, 14.307], [4.597, 8.189, 5.78], [6.177, 4.528, 7.718], [0.676, 4.201, 8.344], [4.012, 2.352, 9.931], [8.748, 3.639, 7.62], [8.982, 10.395, 5.112], [2.548, 4.187, 12.417], [6.861, 5.82, 9.936], [1.889, 9.407, 6.681], [8.011, 6.479, 7.604], [9.738, 2.237, 9.572], [7.732, 0.727, 8.818], [2.141, 4.138, 8.968], [4.516, 2.015, 8.384], [5.812, 7.741, 13.196], [9.978, 0.842, 7.328], [9.97, 1.032, 5.713], [5.452, 10.163, 7.429], [8.366, 7.775, 5.289], [2.402, 2.7, 9.727], [2.732, 6.909, 6.986], [2.284, 10.122, 10.096], [0.962, 0.732, 5.105], [7.801, 2.09, 14.318], [2.245, 10.437, 15.186], [9.961, 8.907, 12.521], [9.45, 2.54, 5.353], [2.49, 1.681, 6.843], [2.387, 0.473, 12.587], [7.912, 9.303, 5.63], [3.26, 10.38, 11.37], [6.502, 9.027, 9.574], [9.066, 6.73, 6.344], [7.91, 4.839, 10.904], [4.341, 6.862, 6.64], [4.889, 5.607, 5.736], [2.862, 0.926, 14.11], [9.337, 5.275, 5.662], [9.728, 3.722, 8.887], [4.289, 1.04, 10.837], [0.046, 7.358, 6.674], [2.481, 5.312, 10.03], [7.511, 3.391, 11.378], [7.828, 9.237, 7.264], [9.039, 9.76, 22.403], [0.971, 4.114, 17.944], [3.481, 4.514, 18.355], [-0.348, 1.011, 22.124], [6.371, 8.01, 23.494], [5.219, 2.76, 23.933], [3.78, 2.758, 22.414], [2.411, 9.752, 23.876], [8.851, 9.838, 20.243], [-0.033, 6.261, 23.939], [3.608, 0.981, 18.408], [5.22, 6.264, 23.933], [4.441, 6.299, 16.467], [8.852, 2.703, 20.285], [6.372, 4.511, 23.499], [2.41, 6.255, 23.887], [3.537, 9.755, 20.302], [-0.347, 4.509, 22.127], [9.036, 2.761, 22.406], [2.208, 7.927, 19.914], [2.374, 1.009, 21.928], [4.9, 4.508, 22.118], [2.411, 2.751, 23.892], [3.587, 6.285, 20.278], [9.038, 6.261, 22.402], [3.375, 8.132, 18.31], [-0.032, 2.758, 23.943], [8.839, 4.257, 18.204], [3.492, 2.765, 20.246], [4.83, 9.416, 16.532], [10.027, 10.0, 13.726], [4.822, 2.744, 18.531], [-0.448, 9.947, 18.406], [6.062, 7.742, 18.54], [9.378, 8.646, 15.238], [4.901, 8.007, 22.108], [3.782, 6.257, 22.413], [2.377, 7.996, 21.928], [7.658, 2.764, 23.871], [7.644, 8.133, 19.77], [6.07, 0.977, 18.125], [4.81, 2.997, 16.606], [1.12, 8.006, 23.513], [1.118, 4.506, 23.519], [7.627, 4.51, 21.914], [0.176, 9.15, 16.658], [4.656, 6.294, 18.424], [7.627, 1.015, 21.914], [6.368, 1.011, 23.497], [8.389, 6.254, 20.221], [2.204, 0.996, 19.803], [7.658, 9.761, 23.864], [2.082, 4.485, 19.787], [0.848, 1.088, 18.262], [7.423, 1.006, 19.741], [2.375, 4.498, 21.935], [-0.032, 9.758, 23.94], [3.784, 9.757, 22.405], [1.039, 6.308, 19.65], [1.12, 1.006, 23.515], [8.81, 1.065, 18.221], [-0.345, 8.011, 22.119], [7.612, 4.389, 19.778], [5.22, 9.76, 23.927], [7.659, 6.264, 23.866], [1.039, 9.542, 19.683], [7.629, 8.008, 21.912], [6.351, 2.715, 19.927], [8.983, 8.156, 18.314], [4.898, 1.01, 22.112], [-0.344, 2.71, 18.649], [4.85, 9.78, 18.552], [9.967, 7.572, 13.481], [8.717, 1.689, 12.505], [1.513, 6.541, 16.651], [2.68, 4.711, 16.227], [-0.048, 3.341, 12.823], [3.504, 7.684, 14.212], [0.988, 2.784, 20.153], [4.461, 1.007, 14.097], [6.104, 1.23, 15.579], [6.336, 9.787, 19.961], [9.542, 5.459, 13.874], [2.558, 8.504, 16.084], [8.156, 5.903, 12.105], [8.945, 6.662, 15.688], [5.899, 7.82, 15.507], [-0.381, 6.161, 17.709], [6.011, 4.908, 18.774], [6.994, 7.867, 11.3], [8.566, 9.23, 11.787], [7.582, 9.312, 15.391]]}, "run_times": ["melt and quench of 2 cells with the learned potential PET-MAD, 64 runs (164 atoms): 1,841 to 7,386 s each on 4 vCPUs (AMD EPYC, Intel Xeon).", "r²SCAN relaxation in VASP, 128 runs (164 atoms): 1,684 to 7,032 s each on 16 vCPUs (AMD EPYC, Intel Xeon).", "HSE06 single point in VASP, 4 runs (164 atoms): 1,469 to 5,395 s each on 16 vCPUs (AMD EPYC, Intel Xeon)."]}